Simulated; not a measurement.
{"formula": "Ca3AsN", "space_group": "Pm-3m", "property": "Seebeck coefficient against doping and temperature", "of": {"carriers": "electrons"}, "method": {"name": "Boltzmann equation at a constant relaxation time, on HSE06's bands with spin–orbit coupling, as our own script fitted them to its levels and r²SCAN's", "program": "The DFT code and BoltzTraP2 26.3.1", "known_error": "In our only tests with gaps over 1 eV in r²SCAN, on three oxides and TiCoSb, whose gaps reach 2.2 eV, it fell short of all 14 measured coefficients, typically by a third."}, "notes": ["BoltzTraP2 interpolated the bands from 56 k-points that symmetry leaves distinct, and misses further points near the edges by about 1 meV.", "Each mass is that of one parabolic band with as many electrons and the same conductivity or Seebeck coefficient.", "While one sign of carrier conducts, the coefficient depends on how the relaxation time changes with energy, and not on its length. The second set of values has scattering in proportion to the density of states, which in doped crystals missed measurements by more, nearly always falling short, and sometimes had the wrong sign.", "The highest power factor is sought among the dopings of 10¹⁷ to 10²¹ per cm³ that give the coefficient the carriers' own sign, and leave the Fermi level within 0.5 eV of the gap.", "Doping only moves the Fermi level in the static crystal's bands, which is crude at 10²¹ per cm³. Phonon drag and polarons are left out, and whether the crystal can be so doped or so heated isn't calculated.", "The remaining notes are on the crystal's structure and ground state.", "A real form can lie above another if it is made at high pressure or temperature. DFT can also misrank two forms, as r²SCAN puts rutile above anatase, and hcp Co above bcc."], "structure": {"cell": {"a": 4.738}, "sites": [["Ca", "3c", 0, 0.5, 0.5], ["As", "1a", 0, 0, 0], ["N", "1b", 0.5, 0.5, 0.5]], "relaxed_in": "r²SCAN", "starting_structure": "a calculated one from the Materials Project"}, "values": {"net_doping_per_cm3": [1e+18, 1e+19, 1e+20, 1e+21], "seebeck_coefficient_microvolt_per_K": {"300 K": [-432, -239, -82, -17], "600 K": [-524, -328, -150, -39], "900 K": [-582, -385, -199, -64]}, "seebeck_coefficient_with_scattering_by_density_of_states_microvolt_per_K": {"300 K": [-379, -191, -46, 3], "600 K": [-467, -272, -100, -5], "900 K": [-522, -326, -144, -18]}, "conductivity_over_relaxation_time_1e18_per_ohm_m_s": {"300 K": [0.076, 0.76, 7.0, 53], "600 K": [0.071, 0.7, 6.6, 51], "900 K": [0.066, 0.65, 6.3, 50]}, "undoped_seebeck_coefficient_microvolt_per_K": {"900 K": -53}, "undoped_seebeck_coefficient_with_scattering_by_density_of_states_microvolt_per_K": {"900 K": 0}, "undoped_conductivity_over_relaxation_time_1e18_per_ohm_m_s": {"900 K": 0.00078}, "undoped_carriers_of_each_sign_per_cm3": {"900 K": 6200000000000000.0}, "fermi_level_above_the_conduction_band_bottom_eV": {"300 K": [-0.06, 0.0, 0.12, 0.48], "600 K": [-0.19, -0.06, 0.09, 0.47], "900 K": [-0.33, -0.15, 0.06, 0.45]}, "conductivity_mass_in_electron_masses": {"300 K": [0.37, 0.37, 0.41, 0.53], "600 K": [0.4, 0.4, 0.43, 0.55], "900 K": [0.43, 0.43, 0.45, 0.56]}, "seebeck_mass_in_electron_masses": {"300 K": [0.62, 0.62, 0.62, 0.56], "600 K": [0.63, 0.63, 0.66, 0.65], "900 K": [0.66, 0.66, 0.68, 0.73]}, "highest_power_factor_over_relaxation_time_1e10_W_per_m_K2_s": {"300 K": 5.4, "600 K": 15, "900 K": 28}, "doping_at_that_power_factor_per_cm3": {"300 K": 4e+19, "600 K": 2e+20, "900 K": 3e+20}, "seebeck_coefficient_at_that_power_factor_microvolt_per_K": {"300 K": -140, "600 K": -103, "900 K": -132}, "gap_of_these_bands_eV": 1.44}, "ground_state": {"method": "r²SCAN", "program": "dft", "energy_above_hull_meV_per_atom": 6, "magnetic_order": "none"}, "notes_on_the_results": {"notes": ["The bands are r²SCAN's, corrected by a fit to HSE06's own levels at 41 k-points. Near the edges the fit misses a point that is left out of it by about 8 meV, on average.", "The bands have a gap of 1.44 eV, against a gap of 1.04 eV in r²SCAN with spin–orbit coupling.", "Within 0.3 eV of their bottom, the conduction bands have minima at Γ (one valley, shared by 2 bands).", "The undoped values hang on the gap, and the coefficient above all on the assumption that electrons and holes have the same relaxation time. At 900 K they hold only for a perfect crystal, since a real one's defects can outnumber so few carriers. At 300 and 600 K the gap is too wide for the sums to give them.", "The remaining notes are on the crystal's structure and ground state.", "The crystal lies 6 meV per atom above another structure of this formula, a measured one (COD 1005009) in space group Pnma.", "At its size, the gap in r²SCAN is typically 20 to 40% too narrow, by our tests, and can be under half the real one."]}, "run_times": {"this_property": ["r²SCAN+SOC single point with band energies, 4 runs (5 atoms, 5×5×5 k-mesh): from 9 s (bands at 8 k-points) to 15 s (bands at 31 k-points) on 4 vCPUs (AMD EPYC), summing to 49 s.", "Gaussian-process model of a hybrid's correction to the bands, 3 runs: 1 to 2 s each on 4 vCPUs (AMD EPYC), summing to 5 s.", "HSE06+SOC single point with band energies, 2 runs (5 atoms, 54 k-points, light settings): 27 s (bands at 28 k-points) and 39 s (bands at 5 k-points) on 16 vCPUs.", "BoltzTraP2, band interpolation and Boltzmann transport (5 atoms, 9 bands, 56 irreducible k-points): 4 s on 4 vCPUs (AMD EPYC).", "BoltzTraP2, band interpolation and search for valleys (5 atoms, 9 bands, 56 irreducible k-points): 2 s on 4 vCPUs (AMD EPYC).", "Together these used 22 vCPU-minutes."]}}